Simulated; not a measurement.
{"formula": "SmNiGe3", "space_group": "Cmmm", "property": "electric field gradients and quadrupole couplings", "method": {"name": "r²SCAN", "program": "our DFT code", "known_error": "In our tests on 74 crystals, 83 quadrupole couplings of various elements lay typically 10% from the measured ones, and within 25% four times in five, though small ones can be far off."}, "notes": ["The gradients are for atoms at rest. Vzz is the tensor's principal value of largest size. A coupling is the size of eQVzz/h, for the isotope's tabulated quadrupole moment Q (Stone, IAEA, INDC(NDS)-0833, 2021). A site's number counts its element's sites in the structure's order.", "The gradient at Ni is less sure than the known error says. In our repeats of gradients over 0.3 × 10²¹ V/m² that passed our other checks, our DFT code's and VASP's sizes differed by over a quarter at 17 of 48 sites of Ni and 12 of 44 of Ir, against 4% of all others.", "In our tests on five metals of lanthanides with 4f in the core, each relaxed in both codes, our DFT code's and VASP's gradients at atoms other than the lanthanide and Pt differed by up to a quarter, and small ones and their asymmetries by more.", "Any hyperfine field from the 4f moments of Sm is left out.", "The remaining notes are on the crystal's structure and ground state.", "Sm is calculated as trivalent, with its 4f electrons held in the core, so their moment and levels are left out. Its PAW file is pslibrary's, regenerated with an added f projector that was set by agreement with VASP."], "caution": "Some of these results are doubtful; see the notes after them.", "structure": {"cell": {"a": 4.104, "b": 21.598, "c": 4.127}, "sites": [["Sm", "4i", 0, 0.1683, 0], ["Ni", "4j", 0, 0.3909, 0.5], ["Ge", "4i", 0, 0.4431, 0], ["Ge", "4j", 0, 0.057, 0.5], ["Ge", "4j", 0, 0.2839, 0.5]], "relaxed_in": "r²SCAN", "starting_structure": "a calculated one from the Materials Project"}, "values": {"sites": {"Sm": {"Vzz_1e21_V_per_m2": null}, "Ni": {"Vzz_1e21_V_per_m2": -3.81, "asymmetry": 0.01, "isotope": "61Ni", "quadrupole_coupling_size_MHz": 14.9, "highest_NQR_line_MHz": 7.47}, "Ge1": {"Vzz_1e21_V_per_m2": 10.9, "asymmetry": 0.42, "Vzz_axis": "along a", "isotope": "73Ge", "quadrupole_coupling_size_MHz": 51.7, "highest_NQR_line_MHz": 8.5}, "Ge2": {"Vzz_1e21_V_per_m2": 12.2, "asymmetry": 0.26, "Vzz_axis": "along c", "isotope": "73Ge", "quadrupole_coupling_size_MHz": 57.6, "highest_NQR_line_MHz": 9.55}, "Ge3": {"Vzz_1e21_V_per_m2": 8.52, "asymmetry": 0.04, "Vzz_axis": "along a", "isotope": "73Ge", "quadrupole_coupling_size_MHz": 40.4, "highest_NQR_line_MHz": 6.72}}}, "ground_state": {"method": "r²SCAN", "program": "our DFT code", "energy_above_hull_meV_per_atom": 0, "magnetic_order_without_4f_moments": "none"}, "notes_on_the_results": {"notes": ["In 10²¹ V/m², Vzz comes out as −2.49 (asymmetry 0.57) at Sm. That isn't given as a value, since the 4f electrons are frozen as a round shell, which leaves out their own gradient.", "By Löwdin's projections, Ge1's p orbital along the axis of Vzz holds 0.83 electrons, and the two across it 0.97 each on average; Ge2's p orbital along the axis of Vzz holds 0.82 electrons, and the two across it 0.98 each on average; Ge3's p orbital along the axis of Vzz holds 0.87 electrons, and the two across it 1.07 each on average. These counts move charge from anions to cations, so they compare only between sites with like neighbours, and to about 0.03 electron. In our tests an imbalance of under 0.2 electron followed the gradient poorly.", "At Ni, a coarser mesh of k-points may change the gradient by up to a quarter, or by 0.04 × 10²¹ V/m² where it is small."]}, "run_times": {"this_property": ["Our DFT code, r²SCAN single point with electric field gradients, 2 runs (10 atoms): 29 s (1,404 k-points) and 35 s (2,080 k-points) on 16 vCPUs (AMD EPYC).", "Our DFT code, r²SCAN single point (10 atoms, 480 k-points): 43 s on 4 vCPUs (AMD EPYC).", "Together these used 20 vCPU-minutes."]}}